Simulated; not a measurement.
{"formula": "Fr3AmF8", "space_group": "I4/mmm", "property": "magnetic ordering temperature, exchange couplings and magnons", "method": {"name": "r²SCAN fit to collinear orders' energies, with a classical Monte Carlo", "program": "The DFT code and UppASD 6.0.2", "known_error": "Our tests had too few crystals with such spins to give its error."}, "notes": ["These values belong to the calculated collinear order, which may well not be the real one, and another order would have others.", "The couplings are from the energies of collinear orders, with the relaxed crystal held. 6 runs were made, in cells of up to 24 atoms. The k-meshes have 48 to 75 points.", "The Curie–Weiss temperature is much rougher than an ordering temperature, and can have the wrong sign where couplings compete.", "With the same couplings, quantum spins S would have mean-field and Curie–Weiss temperatures (S + 1)/S times as large as these classical ones.", "The remaining notes are on the crystal's structure and ground state.", "Nearly all the compounds of Am and Fr from which the hull is built are copies of like elements' compounds, so a missing competing phase is likelier than usual.", "A partly filled 5f shell has several states in r²SCAN, and a calculation can end in one that is up to 0.1 eV per atom above the lowest, with another gap and another ranking of the magnetic orders. In our tests against measurement, r²SCAN bound trivalent americium too weakly, by about 0.8 eV for each Am atom, and tetravalent by 0.4. So it can make americium divalent where it really isn't.", "The ground state's moments on americium are the spins alone, without the orbital moments that spin–orbit coupling brings. In trivalent americium, the usual kind, the orbital moment cancels the spin, so americium may really have no moment.", "r²SCAN puts the filled 5f levels of americium too high and the empty ones too low, so the real gap may be much wider than r²SCAN's, as it was by 1.5 to 2 eV in our tests of three dioxides.", "r²SCAN can choose the wrong magnetic order, or give one to a crystal that really has none."], "caution": "Some of these results are doubtful; see the notes after them.", "structure": {"cell": {"a": 6.528, "c": 12.983}, "sites": [["Fr", "2a", 0, 0, 0], ["Fr", "4d", 0, 0.5, 0.25], ["Am", "2b", 0, 0, 0.5], ["F", "16m", 0.1917, 0.1917, 0.401]], "relaxed_in": "r²SCAN", "starting_structure": "a guess, made by putting other elements into another crystal's structure, with its cell estimated from like compounds, by learned potentials and a fit to DFT's volumes"}, "values": {"curie_temperature_K": null}, "ground_state": {"method": "r²SCAN", "program": "dft", "energy_above_hull_meV_per_atom": 0, "magnetic_order": "ferromagnetic", "kind_of_order_is_decided_in_this_method": false}, "notes_on_the_results": {"notes": ["Because of the f moments of Am, none of the figures below is given as a value.", "They are fitted to E = −Σ J e·e over pairs of unit vectors, so a positive J favours parallel spins. There are 3 couplings, out to 9.2 Å, which take in those of longer bonds. They have as many terms as there are energies, so nothing tests the fit. The spins are Am 4.0 μB, by the orders' net moments. Spin–orbit coupling is left out, and the functional describes the f moments of Am badly, so what follows may be far from the truth.", "The chief couplings in meV, each with the first atom's number of such neighbours: Am–Am 0.00 (4 at 6.53 Å), +0.03 (8 at 7.97 Å), +0.01 (4 at 9.23 Å).", "All of one atom's couplings add up to: Am +0.27 meV.", "In the model this order is stable against every small turn, so no spiral, canting or other order lies lower.", "In a classical Monte Carlo (UppASD) it orders at 0.83 K, against 1.0 K in mean field. The order's stiffness depends on distant couplings, which stand in for all longer ones, so the Monte Carlo's figure is rough. The Curie–Weiss temperature is +1.0 K for these classical spins.", "Magnons, by UppASD's linear spin-wave theory without anisotropy: their band is 0.24 meV wide, and the stiffness D of ħω = Dq² is 1.3 meV Å², the geometric mean of three principal values that run from 0.98 to 2.6. That is an exchange stiffness A of 0.01 pJ/m. But the long waves depend too much on distant couplings for that to be given as a value.", "The remaining notes are on the crystal's structure and ground state.", "The magnetic order is undecided, since the lowest states are too close to rank with confidence."]}, "run_times": {"this_property": ["r²SCAN single point, 6 runs (24 atoms, spin-polarised): from 23 s (75 k-points) to 86 s (50 k-points) on 16 vCPUs (Intel Xeon), summing to 6.0 min.", "UppASD, classical Heisenberg Monte Carlo temperature scan with the model's ground state and spin waves (1 spin and 8 couplings per cell, supercells of some thousands of spins): 17 s on 16 vCPUs (AMD EPYC).", "Together these used 1.7 vCPU-hours."]}}